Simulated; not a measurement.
{"material": "amorphous SiO₂/largely crystalline HfO₂ with an oxide layer of 50% Ge and 50% Ho", "family": "dipole layers between amorphous silica and largely crystalline hafnia", "design": {"dopant": "Ho", "codopant": "Ge", "share": 50}, "added_cations_1e14_per_cm2": {"Ge": 3.63, "Ho": 3.63}, "method": "Learned potentials made this structure. NEP89 quenched the two films, and PET-MAD relaxed them, and then, with every mass set to 25 u, melted the middle of the stack at 5000 K, held it at 3200 K for 4.5 ps, cooled it to 1400 K in 9 ps and then to 100 K, and relaxed it. r²SCAN in our DFT code at 500 eV (PAW, Γ point, dipole correction) then relaxed it for up to 12 steps, towards 0.12 eV/Å. Atoms tagged 0 stayed where the potentials put them, and those tagged 2 moved as one body. The undoped stacks' and crystalline oxides' values were calculated beforehand in our DFT code, with the same PAW files. A threshold shift is the vacuum step of a blank, which is the same stack with a layer of HfO₂, less this stack's. The learned potential is poor for open 4f shells, so it melted Y in place of Ho, and only the DFT relaxation tells the two apart. There Ho is trivalent, with its 4f electrons held in the core, so their levels are left out of the gap.", "check_against_measurements": "This method missed its check: for six elements, differences between mean shifts were 0.32 V off, where 0.25 was allowed and predicting no change gives 0.44. That supports a large change's direction, and not its size. The other quantities are unchecked. No measured shift was compared for Ge. No measured shift was compared for Ho.", "limits": "There is no silicon channel, gate metal or fixed charge, and the layer was put at the interface by hand. The potentials have no explicit long-range electrostatics. PET-MAD's energies favour large dipoles more than r²SCAN's do, so it probably exaggerates differences between layers. The slab's free faces can set its gap. The melt's height is fixed by an assumed volume for each oxide, which the added thickness mostly repeats.", "note": "This is one small glass. Its step scatters from glass to glass by 0.6 to 1.2 V, depending on the layer, so only the mean of many is a prediction. A state's shares are as our DFT code divides it among the atoms, and another division would give other shares.", "caution": "Some of these results are doubtful; see the notes after them.", "zero_of_the_shifts": "The blank only adds HfO₂ to HfO₂, which should shift nothing, yet its vacuum step lies 0.26 ± 0.05 V from that of the stack with no layer, for an unknown cause. So the zero of these shifts is unsure by about that much, and those from the blank were mostly more negative than the measured ones. This layer's mean shift is negative from the blank and positive from the stack with no layer, so the calculation doesn't show which way it moves a threshold.", "threshold_shift_of_all_cells_V": {"mean": -0.225, "standard_error": 0.069, "cells": 126, "mean_from_the_stack_with_no_layer": 0.033}, "r2SCAN": {"vacuum_step_hafnia_less_silica_eV": -2.067, "slab_gap_eV": 3.729, "highest_filled_state_shares": {"O": 0.95, "Si": 0.01, "Hf": 0.02, "Ho": 0.01, "Ge": 0.01}, "lowest_empty_state_shares": {"O": 0.4, "Si": 0.0, "Hf": 0.6, "Ho": 0.0, "Ge": 0.0}, "threshold_shift_V": 0.716, "largest_force_left_eV_per_angstrom": 0.036, "dopants": {"Ge": {"effective_coordination_number": 4.17, "oxygen_bond_angstrom": 1.769, "share_of_its_oxygens_on_Si": 0.31, "share_of_its_oxygens_on_Hf": 0.44}, "Ho": {"effective_coordination_number": 5.2, "oxygen_bond_angstrom": 2.255, "share_of_its_oxygens_on_Si": 0.39, "share_of_its_oxygens_on_Hf": 0.5}}, "Si_O_Si_bridges": 42, "oxygens_on_one_Si": 12, "O_O_bonds": 0}, "structure_from_the_learned_potentials": {"cell_angstrom": [10.5, 10.5, 29.0], "elements": "O O O O Si O O Si O Si O Si O O O O O Si Si O O Si Si Si O Si O O O Si O O O Si Si O O O Si O Si O O Si O Si O O Si O O O O O Si O O O O O O Si O Si Si O O O Si O O Si O O Hf O O O O O Hf O Hf Hf O O O Hf Hf O Hf Hf O O Hf Hf O O O O O O O O O Hf O O Hf Hf O O O O O O O Hf O O O Hf Hf Hf O Hf Hf O O O Hf O O O Hf O O O Hf O Hf O Hf O O Ho Ge Ho O O O O Ho Ge O O O O O Ge O O O O Ge Ho", "tags": "1110101011001110101010100111111101010000011100000000000110011100111100011122121222121121222221111111221212212122121121211121112222122112211121221111111111111111111111", "positions_angstrom": [[4.276, 0.864, 16.678], [1.242, 6.281, 9.149], [9.738, 2.415, 11.94], [5.884, 2.443, 5.509], [0.678, 2.422, 11.234], [0.564, 1.267, 5.424], [7.07, 2.219, 12.318], [8.22, 1.629, 8.309], [8.743, 6.013, 9.429], [4.145, 5.135, 10.424], [4.979, 0.571, 7.274], [3.121, 4.092, 7.692], [7.827, 8.382, 9.624], [0.58, 8.572, 10.05], [2.932, 5.573, 11.442], [8.508, 2.124, 5.269], [6.791, 9.424, 11.873], [9.2, 8.319, 5.886], [1.567, 7.87, 8.988], [8.0, 7.351, 5.28], [5.624, 1.138, 9.74], [5.835, 0.018, 8.527], [8.009, 8.635, 11.247], [1.862, 1.843, 8.786], [3.276, 1.653, 5.64], [4.476, 7.708, 9.095], [8.317, 2.143, 9.836], [3.394, 4.875, 9.038], [8.177, 4.399, 15.094], [5.415, 7.133, 15.118], [8.095, 4.405, 11.45], [1.071, 3.79, 10.48], [7.012, 6.582, 7.557], [8.83, 5.823, 11.054], [3.934, 6.487, 6.179], [3.034, 8.204, 9.624], [9.583, 1.3, 7.506], [5.411, 6.386, 5.484], [4.66, 1.943, 6.459], [0.157, 7.94, 5.237], [6.974, 6.236, 5.956], [9.383, 9.497, 11.602], [3.196, 1.979, 9.657], [8.244, 2.73, 11.357], [1.915, 0.639, 7.695], [9.534, 1.0, 5.902], [1.792, 3.168, 7.824], [2.84, 7.321, 5.32], [8.152, 7.243, 8.517], [7.395, 0.229, 8.121], [2.162, 9.77, 5.434], [4.149, 7.168, 7.62], [7.429, 4.682, 5.638], [3.195, 5.057, 6.404], [1.643, 8.293, 5.817], [4.167, 1.177, 11.87], [5.042, 6.488, 10.083], [9.048, 9.944, 5.635], [7.467, 2.858, 7.551], [8.135, 7.08, 11.807], [4.851, 3.676, 10.838], [4.538, 2.052, 10.513], [4.41, 3.12, 7.548], [1.981, 0.748, 6.049], [2.656, 0.744, 12.524], [0.713, 1.486, 9.88], [5.4, 9.031, 8.95], [1.788, 2.114, 12.388], [7.337, 3.072, 5.943], [9.196, 7.953, 7.489], [1.437, 8.235, 7.414], [0.472, 9.131, 11.577], [6.426, 0.339, 17.927], [0.511, 8.971, 19.878], [2.259, 0.506, 23.335], [0.506, 6.905, 23.759], [3.91, 3.304, 20.096], [2.262, 9.753, 21.751], [7.499, 0.582, 20.105], [5.76, 9.76, 21.747], [9.258, 0.507, 23.333], [5.759, 7.233, 21.948], [9.097, 9.833, 19.664], [5.759, 0.51, 23.332], [0.323, 5.983, 19.633], [5.703, 2.998, 18.221], [5.759, 1.983, 21.942], [7.62, 1.989, 18.582], [7.51, 8.347, 22.231], [7.51, 4.465, 23.704], [5.759, 5.76, 23.336], [0.511, 3.093, 22.233], [4.01, 4.464, 23.708], [0.508, 3.451, 20.058], [7.564, 7.304, 17.786], [0.393, 2.4, 17.517], [5.79, 8.213, 18.278], [4.209, 7.222, 16.295], [0.32, 3.969, 16.256], [1.298, 8.245, 15.725], [0.509, 4.463, 23.704], [9.26, 7.228, 21.938], [9.421, 0.844, 18.374], [7.512, 6.907, 23.758], [7.606, 8.49, 20.043], [7.51, 3.097, 22.23], [2.259, 7.226, 21.945], [6.953, 10.312, 15.286], [4.008, 8.345, 22.235], [9.294, 4.735, 19.612], [7.51, 9.715, 23.706], [0.508, 9.712, 23.702], [7.52, 3.381, 20.167], [2.259, 1.976, 21.944], [2.306, 3.419, 17.98], [3.981, 8.551, 20.102], [4.007, 6.906, 23.763], [5.738, 4.446, 19.657], [9.26, 1.979, 21.944], [0.021, 1.083, 16.087], [2.256, 6.18, 18.096], [2.139, 4.729, 19.535], [4.009, 3.096, 22.233], [3.924, 7.321, 18.286], [7.323, 5.708, 19.074], [2.4, 9.953, 19.625], [2.259, 5.756, 23.337], [5.759, 4.511, 21.749], [4.009, 1.656, 23.759], [4.011, 9.714, 23.708], [3.757, 2.033, 18.33], [7.508, 1.657, 23.757], [9.257, 9.756, 21.748], [4.185, 0.548, 19.649], [5.856, 9.794, 19.598], [9.26, 4.505, 21.747], [0.509, 1.654, 23.762], [9.374, 9.148, 14.848], [8.89, 10.487, 16.239], [9.167, 3.369, 18.189], [9.259, 5.759, 23.33], [7.725, 1.83, 16.525], [0.51, 8.342, 22.23], [2.262, 4.505, 21.752], [5.02, 8.571, 14.401], [3.254, 9.329, 15.635], [6.058, 1.111, 16.163], [6.558, 3.926, 13.904], [10.161, 6.279, 14.622], [0.759, 8.156, 12.855], [8.984, 8.854, 17.745], [6.81, 7.137, 16.028], [5.836, 0.083, 13.326], [1.318, 5.47, 10.701], [2.588, 8.865, 17.936], [3.194, 0.121, 13.887], [1.682, 10.215, 11.718], [9.316, 6.133, 17.293], [5.438, 5.783, 14.251], [9.577, 5.086, 15.785], [1.86, 1.035, 18.543], [5.659, 2.089, 14.718], [10.374, 5.863, 11.576], [4.254, 5.757, 19.515], [0.087, 7.961, 14.47], [0.604, 7.499, 17.852]]}, "structure_after_r2SCAN": {"cell_angstrom": [10.5, 10.5, 29.0], "elements": "O O O O Si O O Si O Si O Si O O O O O Si Si O O Si Si Si O Si O O O Si O O O Si Si O O O Si O Si O O Si O Si O O Si O O O O O Si O O O O O O Si O Si Si O O O Si O O Si O O Hf O O O O O Hf O Hf Hf O O O Hf Hf O Hf Hf O O Hf Hf O O O O O O O O O Hf O O Hf Hf O O O O O O O Hf O O O Hf Hf Hf O Hf Hf O O O Hf O O O Hf O O O Hf O Hf O Hf O O Ho Ge Ho O O O O Ho Ge O O O O O Ge O O O O Ge Ho", "tags": "1110101011001110101010100111111101010000011100000000000110011100111100011122121222121121222221111111221212212122121121211121112222122112211121221111111111111111111111", "positions_angstrom": [[4.412, 0.801, 16.442], [1.207, 6.334, 9.182], [9.725, 2.44, 11.936], [5.884, 2.443, 5.509], [0.654, 2.475, 11.201], [0.564, 1.267, 5.424], [7.049, 2.19, 12.24], [8.22, 1.629, 8.309], [8.721, 6.008, 9.439], [4.119, 5.156, 10.42], [4.979, 0.571, 7.274], [3.121, 4.092, 7.692], [7.836, 8.393, 9.601], [0.573, 8.708, 9.946], [2.9, 5.571, 11.439], [8.508, 2.124, 5.269], [6.788, 9.476, 11.753], [9.2, 8.319, 5.886], [1.566, 7.904, 8.978], [8.0, 7.351, 5.28], [5.62, 1.149, 9.734], [5.835, 0.018, 8.527], [8.017, 8.652, 11.212], [1.862, 1.843, 8.786], [3.276, 1.653, 5.64], [4.47, 7.715, 9.093], [8.334, 2.165, 9.819], [3.365, 4.889, 9.037], [8.167, 4.461, 14.954], [5.519, 7.212, 14.839], [8.053, 4.413, 11.475], [1.0, 3.834, 10.42], [7.012, 6.582, 7.557], [8.8, 5.835, 11.063], [3.934, 6.487, 6.179], [3.031, 8.215, 9.629], [9.583, 1.3, 7.506], [5.411, 6.386, 5.484], [4.66, 1.943, 6.459], [0.157, 7.94, 5.237], [6.974, 6.236, 5.956], [9.389, 9.501, 11.581], [3.189, 2.0, 9.654], [8.241, 2.737, 11.33], [1.915, 0.639, 7.695], [9.534, 1.0, 5.902], [1.792, 3.168, 7.824], [2.84, 7.321, 5.32], [8.152, 7.243, 8.517], [7.395, 0.229, 8.121], [2.162, 9.77, 5.434], [4.149, 7.168, 7.62], [7.429, 4.682, 5.638], [3.195, 5.057, 6.404], [1.643, 8.293, 5.817], [4.148, 1.223, 11.84], [5.026, 6.498, 10.082], [9.048, 9.944, 5.635], [7.467, 2.858, 7.551], [8.108, 7.105, 11.799], [4.848, 3.703, 10.82], [4.542, 2.086, 10.484], [4.41, 3.12, 7.548], [1.981, 0.748, 6.049], [2.625, 0.834, 12.482], [0.699, 1.514, 9.869], [5.398, 9.033, 8.945], [1.784, 2.215, 12.348], [7.337, 3.072, 5.943], [9.196, 7.953, 7.489], [1.437, 8.235, 7.414], [0.484, 9.197, 11.484], [6.62, 0.32, 17.617], [0.629, 8.977, 19.557], [2.379, 0.521, 23.002], [0.626, 6.92, 23.426], [4.02, 3.308, 19.766], [2.382, 9.768, 21.418], [7.622, 0.596, 19.809], [5.88, 9.775, 21.414], [9.378, 0.523, 23.0], [5.879, 7.248, 21.615], [9.217, 9.853, 19.338], [5.879, 0.525, 22.999], [0.452, 5.989, 19.352], [5.826, 2.98, 17.914], [5.879, 1.998, 21.609], [7.768, 2.006, 18.284], [7.63, 8.362, 21.898], [7.63, 4.48, 23.371], [5.879, 5.775, 23.003], [0.631, 3.108, 21.9], [4.13, 4.479, 23.375], [0.626, 3.453, 19.723], [7.669, 7.349, 17.499], [0.513, 2.409, 17.198], [5.893, 8.237, 17.986], [4.326, 7.225, 16.025], [0.404, 3.978, 15.946], [1.377, 8.22, 15.517], [0.629, 4.478, 23.371], [9.38, 7.243, 21.605], [9.566, 0.875, 18.081], [7.632, 6.922, 23.425], [7.732, 8.497, 19.708], [7.63, 3.112, 21.897], [2.379, 7.241, 21.612], [7.067, 10.386, 14.971], [4.128, 8.36, 21.902], [9.395, 4.781, 19.263], [7.63, 9.73, 23.373], [0.628, 9.727, 23.369], [7.646, 3.406, 19.842], [2.379, 1.991, 21.61], [2.43, 3.434, 17.644], [4.093, 8.568, 19.791], [4.127, 6.921, 23.43], [5.862, 4.449, 19.328], [9.38, 1.994, 21.61], [0.133, 1.096, 15.777], [2.368, 6.194, 17.805], [2.255, 4.723, 19.211], [4.129, 3.111, 21.9], [4.037, 7.322, 18.002], [7.402, 5.73, 18.763], [2.523, 9.974, 19.308], [2.379, 5.771, 23.004], [5.879, 4.526, 21.416], [4.129, 1.671, 23.426], [4.131, 9.729, 23.375], [3.869, 2.045, 18.007], [7.628, 1.672, 23.424], [9.377, 9.771, 21.415], [4.308, 0.564, 19.328], [5.971, 9.817, 19.279], [9.38, 4.52, 21.414], [0.629, 1.669, 23.429], [9.467, 9.15, 14.584], [8.996, 10.51, 15.931], [9.292, 3.39, 17.876], [9.379, 5.774, 22.997], [7.86, 1.869, 16.241], [0.63, 8.357, 21.897], [2.382, 4.52, 21.419], [5.076, 8.662, 14.174], [3.329, 9.324, 15.431], [6.183, 1.147, 15.916], [6.586, 3.987, 13.722], [10.195, 6.284, 14.406], [0.868, 8.136, 12.664], [9.108, 8.872, 17.437], [6.926, 7.234, 15.734], [5.851, 0.164, 13.143], [1.285, 5.498, 10.711], [2.695, 8.862, 17.652], [3.127, 0.214, 13.847], [1.653, 10.315, 11.672], [9.426, 6.123, 17.098], [5.534, 5.874, 13.962], [9.632, 5.088, 15.561], [1.984, 1.038, 18.216], [5.685, 2.201, 14.581], [10.335, 5.859, 11.589], [4.384, 5.756, 19.201], [0.173, 7.943, 14.263], [0.717, 7.509, 17.61]]}, "notes_on_the_results": {"known_limit": "Where our DFT code holds a lanthanide's 4f shell in the core, it uses pslibrary's PAW files with an added f projector. That projector was set by agreement with VASP, so a repeat in VASP isn't wholly independent. "}, "run_times": ["melt and quench of 2 cells with the learned potential PET-MAD, 64 runs (166 atoms): 2,345 to 5,804 s each on 4 vCPUs (AMD EPYC, Intel Xeon).", "r²SCAN relaxation in our DFT code, 127 runs (166 atoms): 104 to 1,293 s each on 16 vCPUs (AMD EPYC, Intel Xeon).", "HSE06 single point in our DFT code, 4 runs (166 atoms): 643 to 992 s each on 16 vCPUs (AMD EPYC)."]}